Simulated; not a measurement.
{"material": "amorphous SiO₂/largely crystalline HfO₂ with an oxide layer of 50% Sn and 50% W, at 10.9×10¹⁴ cations/cm²", "family": "thinner and thicker dipole layers between amorphous silica and largely crystalline hafnia", "design": {"dopant": "W", "codopant": "Sn", "share": 50, "cations": 12}, "added_cations_1e14_per_cm2": {"Sn": 5.44, "W": 5.44}, "method": "Learned potentials made this structure. NEP89 quenched the two films, and PET-MAD relaxed them, and then, with every mass set to 25 u, melted the middle of the stack at 5000 K, held it at 3200 K for 4.5 ps, cooled it to 1400 K in 9 ps and then to 100 K, and relaxed it. r²SCAN at 500 eV (PAW, Γ point, dipole correction) then relaxed it for up to 12 steps, towards 0.12 eV/Å. Atoms tagged 0 stayed where the potentials put them, and those tagged 2 moved as one body. The undoped stacks' and crystalline oxides' values were calculated beforehand in the DFT code, with the same PAW files. A threshold shift is the vacuum step of a blank, which is the same stack with a layer of HfO₂, less this stack's. The blank's layer has as many cations as this one. What HSE06 adds to the blank is taken from a blank with eight. No cell was tested for whether bonds still join the silica to the hafnia.", "check_against_measurements": "At this dose the method failed its check. With La, Al and Y, mean shifts from the blank were 0.37 V off, where predicting no shift gives 0.29, though the three came out in the measured order. From the stack with no layer, which wasn't the check's zero, they were 0.20 V off. The measured values were interpolated or scaled from other doses, and the other elements and quantities are unchecked at this one. No measured shift was compared for Sn. No measured shift was compared for W.", "limits": "There is no silicon channel, gate metal or fixed charge, and the layer was put at the interface by hand. The potentials have no explicit long-range electrostatics. PET-MAD's energies favour large dipoles more than r²SCAN's do, so it probably exaggerates differences between layers. The slab's free faces can set its gap. The melt's height is fixed by an assumed volume for each oxide, which the added thickness mostly repeats.", "note": "This is one small glass. Its step scatters from glass to glass by 0.6 to 1.2 V, depending on the layer, so only the mean of many is a prediction. A state's shares are as the DFT code divides it among the atoms, and another division would give other shares.", "zero_of_the_shifts": "The blank only adds HfO₂ to HfO₂, which should shift nothing, yet its vacuum step lies 0.41 ± 0.05 V from that of the stack with no layer, for an unknown cause. So the zero of these shifts is unsure by about that much, and those from the blank were mostly more negative than the measured ones.", "threshold_shift_of_all_cells_V": {"mean": -0.424, "standard_error": 0.084, "cells": 115, "mean_from_the_stack_with_no_layer": -0.031}, "r2SCAN": {"vacuum_step_hafnia_less_silica_eV": -1.172, "slab_gap_eV": 3.074, "highest_filled_state_shares": {"Si": 0.0, "O": 0.96, "Hf": 0.02, "Sn": 0.01, "W": 0.01}, "lowest_empty_state_shares": {"Si": 0.02, "O": 0.39, "Hf": 0.01, "Sn": 0.02, "W": 0.58}, "threshold_shift_V": -0.68, "largest_force_left_eV_per_angstrom": 0.098, "dopants": {"Sn": {"effective_coordination_number": 4.95, "oxygen_bond_angstrom": 2.027, "share_of_its_oxygens_on_Si": 0.12, "share_of_its_oxygens_on_Hf": 0.44}, "W": {"effective_coordination_number": 4.46, "oxygen_bond_angstrom": 1.831, "share_of_its_oxygens_on_Si": 0.19, "share_of_its_oxygens_on_Hf": 0.26}}, "Si_O_Si_bridges": 44, "oxygens_on_one_Si": 8, "O_O_bonds": 0}, "structure_from_the_learned_potentials": {"cell_angstrom": [10.5, 10.5, 32.0], "elements": "Si O O O O O O Si O Si O O Si O Si Si O O O O O O O Si O Si Si Si O Si O O Si O Si O O O Si Si O O O O O O Si Si O O O O O O Si Si O O O O O Si Si O O O O Si O Si O Si Hf O O Hf O O Hf Hf Hf O O Hf O O Hf O O O O O O Hf Hf O O Hf O O O O O O O O Hf O O Hf O O Hf Hf O O Hf O O O O O O Hf O Hf O O O Hf O O O Hf Hf Hf Hf O O O O O Hf Hf Sn O O O O W O O O O O O O O W O O O W W O Sn O Sn O O O W O Sn O O Sn W O O O Sn O O O O", "tags": "111010101010111010011001010101100011111010010110000111001101001101000001211112221112221121212212111211121112221221221211222121111212212121212222111111111111111111111111111111111111111111", "positions_angstrom": [[6.896, 4.591, 13.165], [2.761, 10.297, 11.311], [0.47, 5.468, 13.678], [4.388, 4.452, 6.279], [2.87, 7.822, 11.794], [7.135, 4.186, 6.212], [1.694, 1.952, 12.248], [8.097, 5.47, 6.588], [6.441, 3.534, 11.935], [2.338, 1.19, 6.024], [6.208, 1.583, 10.009], [5.652, 2.505, 7.656], [5.656, 6.965, 9.804], [7.071, 6.116, 10.148], [0.559, 5.302, 12.077], [0.326, 8.301, 8.648], [8.419, 8.274, 12.021], [5.387, 7.601, 8.257], [7.51, 8.94, 7.19], [6.479, 8.807, 13.448], [4.062, 5.948, 13.112], [2.685, 3.723, 7.991], [7.8, 0.941, 7.781], [9.932, 2.92, 10.397], [9.202, 10.196, 5.635], [5.913, 2.034, 11.558], [0.176, 9.542, 5.966], [3.373, 6.297, 11.699], [9.549, 5.746, 5.887], [2.975, 1.384, 11.452], [10.191, 6.441, 11.327], [5.148, 8.707, 5.995], [6.307, 1.23, 8.428], [0.181, 9.492, 7.58], [1.958, 8.926, 11.085], [6.873, 6.198, 12.76], [9.541, 8.276, 9.62], [4.349, 6.176, 10.39], [7.502, 4.801, 9.302], [5.132, 10.328, 6.251], [3.288, 0.072, 18.436], [1.743, 5.409, 6.051], [5.978, 4.854, 8.493], [2.087, 5.333, 11.516], [0.517, 6.892, 7.858], [3.199, 1.937, 9.935], [4.444, 5.343, 14.574], [0.481, 6.482, 6.284], [0.49, 7.967, 5.498], [2.345, 2.781, 5.566], [3.814, 0.568, 5.706], [5.957, 8.102, 10.973], [1.688, 8.58, 9.514], [10.407, 3.93, 11.565], [2.765, 4.144, 6.421], [6.256, 7.944, 6.926], [8.432, 3.553, 9.9], [5.779, 4.447, 14.332], [8.501, 5.274, 8.163], [4.374, 1.89, 12.076], [6.557, 0.323, 5.588], [7.849, 10.387, 6.519], [6.909, 7.731, 12.251], [0.459, 8.927, 11.722], [1.267, 0.123, 5.394], [0.681, 2.658, 9.362], [5.297, 0.058, 7.877], [2.272, 2.344, 8.737], [1.971, 1.234, 7.607], [5.749, 4.013, 7.102], [7.004, 6.656, 6.308], [9.756, 7.975, 11.202], [10.099, 2.297, 26.171], [3.487, 5.85, 21.46], [8.37, 1.976, 21.075], [3.198, 2.325, 22.415], [1.059, 4.85, 19.05], [3.701, 4.046, 26.598], [2.258, 7.545, 25.076], [4.849, 5.794, 26.164], [7.287, 2.295, 18.737], [10.353, 10.453, 16.917], [3.148, 1.71, 15.923], [10.097, 5.796, 26.179], [6.099, 5.795, 24.579], [6.141, 0.544, 26.545], [8.965, 10.434, 20.848], [8.502, 4.962, 16.295], [8.949, 7.548, 26.606], [8.352, 4.155, 13.634], [8.952, 0.553, 26.606], [4.79, 0.984, 22.175], [8.95, 4.045, 26.601], [4.848, 9.292, 26.169], [8.48, 6.909, 21.495], [0.848, 9.29, 24.594], [7.32, 0.448, 22.853], [9.606, 2.536, 22.61], [0.35, 3.313, 21.329], [0.892, 4.048, 26.544], [4.736, 7.842, 22.318], [9.944, 5.855, 22.22], [5.958, 2.328, 20.299], [3.376, 9.293, 24.782], [7.387, 7.763, 23.031], [6.766, 4.234, 18.29], [1.385, 5.759, 22.235], [8.628, 2.298, 24.782], [0.892, 0.547, 26.544], [7.514, 7.547, 25.072], [6.93, 6.785, 17.907], [3.7, 7.545, 26.596], [10.099, 9.296, 26.181], [6.517, 8.604, 18.94], [8.627, 9.299, 24.795], [3.373, 5.795, 24.78], [4.441, 0.966, 19.913], [0.855, 2.296, 24.588], [2.205, 4.045, 23.01], [2.462, 9.493, 20.937], [0.847, 5.8, 24.592], [3.379, 2.294, 24.787], [6.142, 4.052, 26.544], [6.452, 2.308, 22.25], [3.701, 0.543, 26.6], [5.212, 5.707, 22.529], [7.835, 3.661, 22.975], [8.021, 9.627, 15.511], [2.411, 6.545, 17.359], [7.515, 0.548, 25.078], [7.786, 0.254, 19.058], [8.626, 5.798, 24.791], [6.14, 7.541, 26.54], [6.139, 9.28, 22.357], [7.512, 4.048, 25.072], [1.088, 9.485, 22.428], [4.847, 2.295, 26.176], [9.959, 8.728, 21.475], [6.101, 2.301, 24.594], [9.055, 3.423, 18.69], [0.891, 7.547, 26.554], [6.102, 9.291, 24.587], [2.263, 4.044, 25.071], [2.264, 0.544, 25.073], [3.408, 7.769, 20.718], [9.684, 1.547, 11.295], [8.674, 0.838, 13.736], [1.388, 2.074, 17.9], [8.436, 8.727, 18.053], [8.088, 5.431, 18.042], [6.699, 5.872, 21.37], [0.841, 4.168, 16.308], [0.644, 10.486, 13.713], [4.907, 3.677, 22.565], [8.72, 6.03, 19.674], [5.404, 1.456, 18.063], [2.181, 0.666, 23.022], [1.894, 7.601, 22.94], [0.026, 1.413, 13.055], [1.093, 8.525, 18.485], [2.907, 2.111, 20.51], [0.015, 0.712, 19.716], [2.48, 3.331, 16.468], [8.601, 10.264, 17.106], [3.3, 9.298, 16.072], [4.043, 7.73, 16.987], [0.058, 2.594, 14.393], [9.852, 4.425, 14.934], [7.96, 1.471, 16.931], [6.585, 0.823, 12.412], [4.749, 6.495, 15.657], [7.094, 10.477, 13.975], [4.529, 7.572, 18.997], [4.458, 0.342, 16.657], [5.867, 0.679, 15.043], [5.677, 9.252, 17.257], [0.369, 2.982, 19.367], [1.022, 6.624, 18.502], [3.272, 4.327, 15.083], [9.998, 6.457, 17.607], [3.398, 3.915, 17.767], [1.325, 0.007, 18.355], [7.553, 8.776, 20.789], [5.342, 9.68, 20.365], [1.486, 6.886, 20.379], [10.078, 0.598, 22.485]]}, "structure_after_r2SCAN": {"cell_angstrom": [10.5, 10.5, 32.0], "elements": "Si O O O O O O Si O Si O O Si O Si Si O O O O O O O Si O Si Si Si O Si O O Si O Si O O O Si Si O O O O O O Si Si O O O O O O Si Si O O O O O Si Si O O O O Si O Si O Si Hf O O Hf O O Hf Hf Hf O O Hf O O Hf O O O O O O Hf Hf O O Hf O O O O O O O O Hf O O Hf O O Hf Hf O O Hf O O O O O O Hf O Hf O O O Hf O O O Hf Hf Hf Hf O O O O O Hf Hf Sn O O O O W O O O O O O O O W O O O W W O Sn O Sn O O O W O Sn O O Sn W O O O Sn O O O O", "tags": "111010101010111010011001010101100011111010010110000111001101001101000001211112221112221121212212111211121112221221221211222121111212212121212222111111111111111111111111111111111111111111", "positions_angstrom": [[6.959, 4.545, 13.158], [2.789, 10.293, 11.285], [0.464, 5.523, 13.62], [4.388, 4.452, 6.279], [2.845, 7.806, 11.781], [7.135, 4.186, 6.212], [1.742, 1.972, 12.213], [8.097, 5.47, 6.588], [6.488, 3.494, 11.934], [2.338, 1.19, 6.024], [6.223, 1.589, 9.995], [5.652, 2.505, 7.656], [5.671, 6.963, 9.798], [7.077, 6.104, 10.146], [0.604, 5.31, 12.031], [0.326, 8.301, 8.648], [8.46, 8.238, 12.019], [5.387, 7.601, 8.257], [7.51, 8.94, 7.19], [6.545, 8.765, 13.464], [4.184, 6.005, 13.043], [2.685, 3.723, 7.991], [7.8, 0.941, 7.781], [9.948, 2.92, 10.383], [9.202, 10.196, 5.635], [5.951, 2.002, 11.55], [0.176, 9.542, 5.966], [3.4, 6.302, 11.671], [9.549, 5.746, 5.887], [3.017, 1.378, 11.431], [10.294, 6.465, 11.244], [5.148, 8.707, 5.995], [6.307, 1.23, 8.428], [0.181, 9.492, 7.58], [1.965, 8.934, 11.071], [6.968, 6.152, 12.755], [9.535, 8.298, 9.61], [4.349, 6.186, 10.348], [7.507, 4.791, 9.299], [5.132, 10.328, 6.251], [3.423, 0.194, 18.291], [1.743, 5.409, 6.051], [5.978, 4.854, 8.493], [2.15, 5.288, 11.531], [0.517, 6.892, 7.858], [3.223, 1.938, 9.917], [4.532, 5.388, 14.506], [0.481, 6.482, 6.284], [0.49, 7.967, 5.498], [2.345, 2.781, 5.566], [3.814, 0.568, 5.706], [5.981, 8.071, 10.996], [1.69, 8.58, 9.504], [10.427, 3.937, 11.548], [2.765, 4.144, 6.421], [6.256, 7.944, 6.926], [8.443, 3.548, 9.893], [5.826, 4.427, 14.309], [8.501, 5.274, 8.163], [4.416, 1.862, 12.067], [6.557, 0.323, 5.588], [7.849, 10.387, 6.519], [6.953, 7.689, 12.257], [0.465, 8.97, 11.703], [1.267, 0.123, 5.394], [0.694, 2.671, 9.345], [5.297, 0.058, 7.877], [2.272, 2.344, 8.737], [1.971, 1.234, 7.607], [5.749, 4.013, 7.102], [7.004, 6.656, 6.308], [9.792, 7.983, 11.182], [10.314, 2.487, 25.999], [3.68, 6.016, 21.308], [8.574, 2.174, 20.938], [3.396, 2.512, 22.246], [1.237, 4.996, 18.934], [3.916, 4.236, 26.426], [2.474, 7.734, 24.904], [5.065, 5.984, 25.992], [7.427, 2.46, 18.533], [10.511, 10.608, 16.815], [3.274, 1.807, 15.794], [10.312, 5.986, 26.008], [6.314, 5.985, 24.407], [6.356, 0.734, 26.373], [9.092, 10.61, 20.756], [8.574, 5.091, 16.174], [9.164, 7.737, 26.434], [8.403, 4.07, 13.627], [9.168, 0.743, 26.434], [4.989, 1.168, 22.03], [9.165, 4.235, 26.429], [5.063, 9.482, 25.998], [8.69, 7.089, 21.338], [1.064, 9.479, 24.422], [7.534, 0.6, 22.643], [9.804, 2.722, 22.456], [0.57, 3.454, 21.174], [1.107, 4.238, 26.372], [4.906, 8.012, 22.179], [10.137, 6.004, 22.049], [6.149, 2.444, 20.128], [3.592, 9.483, 24.61], [7.583, 7.936, 22.869], [6.899, 4.411, 18.227], [1.583, 5.933, 22.071], [8.843, 2.487, 24.61], [1.108, 0.736, 26.372], [7.729, 7.736, 24.9], [7.081, 6.944, 17.781], [3.916, 7.734, 26.424], [10.315, 9.486, 26.009], [6.68, 8.74, 18.822], [8.842, 9.488, 24.623], [3.588, 5.985, 24.609], [4.608, 1.111, 19.757], [1.071, 2.485, 24.416], [2.413, 4.231, 22.843], [2.624, 9.665, 20.746], [1.062, 5.989, 24.42], [3.595, 2.483, 24.615], [6.357, 4.241, 26.372], [6.651, 2.49, 22.073], [3.917, 0.732, 26.428], [5.418, 5.891, 22.365], [8.028, 3.851, 22.813], [8.143, 9.69, 15.445], [2.557, 6.689, 17.207], [7.73, 0.737, 24.906], [7.946, 0.416, 18.908], [8.841, 5.987, 24.619], [6.356, 7.731, 26.368], [6.308, 9.45, 22.203], [7.727, 4.238, 24.9], [1.265, 9.687, 22.268], [5.063, 2.484, 26.005], [10.126, 8.907, 21.338], [6.317, 2.491, 24.422], [9.212, 3.573, 18.525], [1.106, 7.737, 26.382], [6.317, 9.48, 24.415], [2.478, 4.234, 24.9], [2.479, 0.733, 24.901], [3.564, 7.925, 20.584], [9.74, 1.536, 11.255], [8.748, 0.846, 13.636], [1.533, 2.183, 17.786], [8.625, 8.867, 17.967], [8.237, 5.589, 17.925], [6.88, 6.086, 21.182], [0.922, 4.24, 16.233], [0.731, 10.517, 13.706], [5.117, 3.862, 22.377], [8.936, 6.209, 19.525], [5.534, 1.596, 17.902], [2.389, 0.844, 22.848], [2.091, 7.796, 22.76], [0.083, 1.419, 13.026], [1.187, 8.654, 18.327], [3.106, 2.279, 20.35], [0.166, 0.864, 19.62], [2.58, 3.411, 16.366], [8.76, 10.395, 17.009], [3.503, 9.375, 15.904], [4.224, 7.828, 16.86], [0.129, 2.599, 14.371], [9.923, 4.436, 14.882], [8.114, 1.604, 16.764], [6.635, 0.751, 12.328], [4.899, 6.538, 15.57], [7.189, 10.455, 13.902], [4.682, 7.723, 18.87], [4.584, 0.45, 16.526], [5.99, 0.737, 14.936], [5.841, 9.399, 17.156], [0.523, 3.151, 19.215], [1.165, 6.761, 18.344], [3.299, 4.43, 14.964], [10.155, 6.54, 17.427], [3.531, 4.014, 17.629], [1.459, 0.127, 18.289], [7.718, 8.952, 20.645], [5.496, 9.83, 20.228], [1.666, 7.049, 20.219], [10.265, 0.776, 22.361]]}, "run_times": ["melt and quench of 2 cells with the learned potential PET-MAD, 64 runs (186 atoms): 2,515 to 9,291 s each on 4 vCPUs (AMD EPYC, Intel Xeon).", "r²SCAN relaxation, 127 runs (186 atoms): 167 to 864 s each on 16 vCPUs (AMD EPYC, Intel Xeon).", "HSE06 single point, 4 runs (186 atoms): 613 to 890 s each on 16 vCPUs (AMD EPYC)."]}